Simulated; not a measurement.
{"material": "amorphous Ge₂₉Se₇₁", "family": "selector and phase-change alloys", "design": {"base": "Se", "second": "Ge", "second_percent": 29, "third": null, "third_percent": 0, "fourth": null, "fourth_percent": 0}, "nominal_atomic_percent": {"Ge": 29.0, "Se": 71.0}, "method": "One cell of this glass, which learned potentials quenched from the melt and DFT then relaxed. One cell's values scatter about the glass's. The melts were cooled under a load, which was chosen to bring six trial glasses near their measured densities. So fast a quench leaves more disorder than a real glass has, and the composition may really crystallise or unmix. VASP then calculated the cells in r²SCAN+rVV10 at one k-point, without spin. A cell counts as relaxed if no force is over 0.15 eV/Å. A learned potential proposes how the ions follow a strain or a field, and directions in which it slides are pinned. That can leave one cell's modulus a fifth too high. The moduli are Voigt's averages, an upper bound. Neighbours are counted within 0.4 Å of the sum of their covalent radii but not across four-membered rings, and their means are over the atoms. The mean bond length averages each kind of bond's median. The formation energy is from the elements' crystals and molecules, whose runs had their own cutoff and k-meshes, with no correction. The electrons' responses are plain r²SCAN's. The spectrum is of independent electrons on a finer mesh, with the empty bands raised by HSE06's shift. Tauc's line is fitted where α is 100,000 to 400,000 per cm. The index is at 1550 nm, from that spectrum alone. The index leaves out the defects' absorption, below the Tauc gap or under 0.25 eV in r²SCAN. A nearly gapless cell's index can be a fifth from the others'.", "check_against_measurements": {"summary": "Against measurements on chalcogenide films and glasses, this method's mean error, and its root-mean-square error in a change, were: density 3% low and 4% (32 cases, and 1 with no value); Young's modulus 14% low and 20% (32 cases); index 7% high and 11% (18 cases); dielectric constant κ 4% high and 24% (8 cases, and 2 with no value); Tauc gap 22% low and 29% (27 cases). Over amorphous materials of all sorts, they were 1% high and 2% for 50 bond lengths, and 1% high and 13% for 53 coordination numbers. Between like materials the Tauc gap did no better than predicting no change. There were too few cases to judge dielectric constant κ. No formation energy or thermal conductivity was compared.", "properties": {"density": {"bar": "met", "least_change_taken_as_resolved": "10%"}, "Young's modulus": {"bar": "missed, with an error in a change of 20%, against a bar of 13% and 44% for predicting no change", "least_change_taken_as_resolved": "22%"}, "refractive index": {"bar": "missed, with an error in a change of 11%, against a bar of 3.5% and 22% for predicting no change", "least_change_taken_as_resolved": "13%"}, "mean bond length": {"bar": "missed, with an error in a change of 2.7% among films, against a bar of 2% and 22% for predicting no change", "least_change_taken_as_resolved": "4%"}, "mean coordination number": {"bar": "missed, with an error in a change of 13% (15% among films), against a bar of 10% and 69% for predicting no change", "least_change_taken_as_resolved": "17%"}}, "failed": {"Tauc gap, between like materials": "an error in a change of 29%, against a bar of 9% and 24% for predicting no change"}}, "atoms_in_the_cell": {"Ge": 29, "Se": 71}, "density_g_per_cm3": 4.157, "youngs_modulus_gpa": 13.354, "mean_coordination": 2.58, "mean_bond_length_angstrom": 2.379, "formation_energy_ev_per_atom": -0.181, "static_dielectric_constant": 7.23, "refractive_index": 2.388, "tauc_gap_ev": 1.704, "bulk_modulus_gpa": 10.2, "shear_modulus_gpa": 5.209, "electronic_dielectric_constant": 5.691, "hse06_gap_between_levels_at_gamma_ev": 1.886, "failures": [], "structure_from_the_learned_potential": {"cubic_cell_side_angstrom": 14.695, "positions_angstrom": {"Ge": [[9.088, 2.821, 4.864], [12.213, 13.758, 11.264], [5.679, 8.223, 3.016], [3.293, 5.754, 10.294], [14.085, 6.444, 1.951], [14.681, 11.296, 10.085], [2.193, 1.74, 1.482], [7.743, 12.275, 7.549], [4.629, 0.039, 1.128], [6.58, 4.054, 13.309], [12.988, 10.839, 6.972], [11.097, 4.752, 2.719], [1.032, 10.114, 12.767], [2.411, 13.821, 3.926], [7.968, 9.41, 0.646], [6.21, 0.414, 12.625], [3.858, 14.424, 9.996], [1.796, 3.093, 10.01], [4.56, 14.103, 7.058], [4.522, 7.874, 6.456], [5.237, 5.344, 5.172], [9.482, 3.926, 14.299], [10.921, 6.48, 8.508], [12.163, 2.291, 12.577], [0.886, 8.639, 0.594], [9.789, 9.132, 7.734], [8.735, 13.434, 10.258], [12.929, 4.527, 9.742], [13.917, 11.704, 4.284]], "Se": [[1.527, 7.385, 2.484], [0.357, 10.274, 8.004], [3.942, 8.905, 8.54], [11.76, 2.448, 2.893], [4.261, 12.974, 2.666], [12.579, 4.551, 12.109], [4.734, 13.402, 11.973], [4.599, 9.488, 4.719], [5.171, 5.976, 13.463], [8.843, 13.883, 3.801], [13.09, 6.868, 9.399], [13.691, 13.354, 9.473], [8.156, 0.788, 11.341], [6.055, 10.82, 0.486], [8.025, 8.661, 2.89], [8.204, 10.241, 6.397], [2.147, 7.562, 9.201], [5.737, 3.031, 5.53], [7.955, 1.305, 3.375], [10.662, 1.874, 14.359], [11.392, 10.563, 8.694], [7.992, 7.784, 13.583], [5.3, 6.695, 11.245], [3.704, 3.889, 8.882], [1.891, 0.839, 10.748], [10.093, 10.32, 0.145], [3.317, 12.671, 8.477], [13.309, 13.808, 13.379], [10.367, 12.302, 11.59], [9.411, 13.909, 8.018], [1.314, 10.951, 0.274], [3.093, 6.067, 5.919], [14.3, 4.474, 0.579], [4.737, 8.922, 0.932], [14.217, 1.276, 13.205], [6.245, 13.007, 5.831], [13.165, 9.552, 4.99], [1.874, 4.031, 1.016], [8.635, 4.462, 12.142], [10.695, 7.438, 6.358], [9.941, 8.979, 12.873], [1.677, 4.756, 11.719], [9.151, 7.706, 9.562], [5.44, 0.894, 8.683], [2.722, 0.227, 14.407], [13.325, 12.066, 2.024], [10.008, 13.523, 1.815], [12.858, 12.999, 5.958], [5.018, 2.46, 12.539], [3.094, 0.615, 5.66], [1.593, 11.691, 4.597], [5.339, 5.885, 2.859], [1.766, 7.906, 13.196], [2.14, 11.361, 11.122], [6.758, 14.384, 0.143], [4.415, 2.114, 2.262], [12.716, 6.081, 3.842], [14.479, 3.1, 8.689], [7.708, 3.126, 6.803], [13.53, 10.144, 11.826], [7.452, 3.653, 0.773], [7.003, 11.879, 9.763], [9.029, 4.967, 3.833], [13.24, 8.264, 0.671], [10.85, 4.123, 8.602], [0.766, 0.614, 3.021], [11.39, 2.347, 5.213], [6.604, 6.723, 6.52], [11.469, 1.217, 10.577], [10.894, 5.626, 0.514], [12.234, 14.112, 2.257]]}}, "structure_relaxed_by_dft": {"cubic_cell_side_angstrom": 14.551, "positions_angstrom": {"Ge": [[9.047, 2.745, 4.854], [12.229, 13.682, 11.084], [5.682, 8.144, 2.973], [3.198, 5.719, 10.213], [14.009, 6.414, 2.078], [14.53, 11.153, 9.915], [2.178, 1.792, 1.507], [7.65, 12.202, 7.46], [4.608, 0.041, 1.171], [6.478, 3.997, 13.162], [12.772, 10.725, 6.779], [11.051, 4.665, 2.702], [1.038, 9.99, 12.642], [2.297, 13.737, 3.906], [7.931, 9.45, 0.636], [6.165, 0.336, 12.543], [3.846, 14.195, 9.961], [1.808, 3.001, 9.936], [4.463, 14.014, 6.996], [4.441, 7.779, 6.388], [5.204, 5.254, 5.125], [9.385, 3.937, 14.173], [10.746, 6.413, 8.383], [12.04, 2.327, 12.474], [0.926, 8.602, 0.694], [9.593, 9.043, 7.589], [8.733, 13.282, 10.187], [12.813, 4.479, 9.613], [13.719, 11.545, 4.087]], "Se": [[1.614, 7.353, 2.58], [0.276, 10.111, 7.828], [3.812, 8.803, 8.46], [11.684, 2.35, 2.824], [4.155, 12.832, 2.688], [12.412, 4.593, 11.97], [4.706, 13.147, 11.93], [4.506, 9.387, 4.644], [4.99, 5.854, 13.37], [8.791, 13.645, 3.951], [12.949, 6.817, 9.207], [13.609, 13.211, 9.227], [8.113, 0.76, 11.282], [5.957, 10.834, 0.554], [8.015, 8.617, 2.863], [8.031, 10.181, 6.259], [2.005, 7.446, 9.064], [5.722, 2.956, 5.56], [7.901, 1.193, 3.423], [10.546, 1.862, 14.242], [11.224, 10.446, 8.546], [7.862, 7.796, 13.473], [5.108, 6.776, 11.232], [3.735, 3.832, 8.856], [1.883, 0.752, 10.695], [10.102, 10.236, 0.091], [3.315, 12.483, 8.391], [13.471, 13.736, 13.12], [10.418, 12.201, 11.501], [9.339, 13.826, 7.941], [1.487, 10.873, 0.262], [3.034, 5.951, 5.852], [14.206, 4.571, 0.539], [4.752, 8.837, 0.879], [14.155, 1.434, 13.05], [6.144, 12.955, 5.748], [12.949, 9.394, 4.811], [1.912, 4.069, 0.962], [8.535, 4.468, 12.012], [10.475, 7.332, 6.215], [9.728, 9.029, 12.579], [1.593, 4.667, 11.625], [8.979, 7.645, 9.449], [5.402, 0.868, 8.665], [2.694, 0.23, 14.314], [13.314, 12.026, 1.803], [9.783, 13.072, 1.932], [12.551, 12.85, 5.682], [4.946, 2.372, 12.415], [2.932, 0.668, 5.665], [1.515, 11.58, 4.549], [5.363, 5.796, 2.804], [1.664, 7.756, 13.129], [2.156, 11.122, 10.92], [6.744, 14.213, 0.215], [4.413, 2.124, 2.301], [12.661, 5.91, 3.947], [14.374, 3.046, 8.569], [7.697, 3.121, 6.811], [13.364, 10.136, 11.748], [7.359, 3.573, 0.772], [7.047, 11.673, 9.688], [8.934, 4.852, 3.73], [13.128, 8.315, 0.932], [10.704, 4.053, 8.529], [0.673, 0.728, 3.022], [11.362, 2.268, 5.158], [6.555, 6.651, 6.468], [11.403, 1.257, 10.443], [10.826, 5.626, 0.523], [11.985, 13.905, 2.076]]}}, "run_times": ["melt and quench on a learned NEP in LAMMPS, and an anneal on PET-MAD-S 1.6, 6 runs (100 atoms): 1,033 to 1,195 s each on 4 vCPUs (AMD EPYC).", "r²SCAN+rVV10 relaxation in VASP, 6 runs (100 atoms): 370 to 1,486 s each on 16 vCPUs (AMD EPYC, Intel Xeon).", "r²SCAN response to a field in VASP, 4 runs (100 atoms): 935 to 3,420 s each on 16 vCPUs (AMD EPYC, Intel Xeon).", "r²SCAN+rVV10 force constants in VASP, 4 runs (100 atoms): 425 to 513 s each on 16 vCPUs (AMD EPYC, Intel Xeon).", "r²SCAN+rVV10 elastic constants in VASP, 6 runs (100 atoms): 825 to 1,074 s each on 16 vCPUs (AMD EPYC, Intel Xeon).", "HSE06 levels in VASP, 4 runs (100 atoms): 151 to 190 s each on 16 vCPUs (Intel Xeon).", "r²SCAN optical spectrum in VASP, 4 runs (100 atoms): 423 to 475 s each on 16 vCPUs (Intel Xeon)."]}